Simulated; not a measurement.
{"formula": "Hf3AlO", "space_group": "Cmcm", "property": "relaxed structure and formation energy", "method": {"name": "r²SCAN", "program": "dft", "known_error": "On compounds other than oxides and halides in our tests, it missed measured formation enthalpies by 0.06 eV per atom and volumes by 1.6% on average. Its competing phases and elements may have used any of our builds. Put on one zero, their energies agreed within 0.13 meV per atom in nine of ten, but about one magnetic run in fifty ended in another state."}, "notes": ["A learned potential took the relaxation's first steps, and DFT finished it. No distortion of lower symmetry was looked for, except any that an order of spins or orbitals brings, so the crystal may be unstable against one.", "The values with spin–orbit coupling rest on a further run, with no atom moved. All the others leave it out.", "The hull is built from a list of measured and predicted phases of these elements, in the same method. Most of those were relaxed by a learned potential and then loosely by DFT, which in a few left the potential's cell as it was.", "In our tests the cohesive energies of 22 transition metals missed by 0.4 eV per atom on average, and a compound carries its elements' errors in proportion.", "The states at the Fermi level are averaged over about 0.1 eV.", "A label such as Hf1 counts that element's sites, in the structure's order.", "The formation energy is relative to hcp Hf, fcc Al and O₂ molecules.", "Our list of phases has no other structure of this formula, so none was compared."], "values": {"formation_energy_eV_per_atom": -1.31, "energy_above_hull_meV_per_atom": 54, "cohesive_energy_eV_per_atom": 6.41, "band_gap_eV": 0.0, "states_at_fermi_level_per_eV_per_atom": 0.47, "unenhanced_sommerfeld_coefficient_mJ_per_K2_per_mol_of_atoms": 1.12, "density_g_per_cm3": 11.66, "volume_Å3_per_atom": 16.48, "magnetic_order": "none", "formation_energy_with_spin_orbit_eV_per_atom": -1.31, "band_gap_with_spin_orbit_eV": 0.0, "states_at_fermi_level_with_spin_orbit_per_eV_per_atom": 0.48, "dimensions_of_bonding": 3, "is_polar": false, "nearest_neighbours_Å": {"Hf–O": 2.25, "Hf–Al": 2.79}, "neighbours": {"Hf1": "2 O at 2.25 Å (155° apart), 3 Al (2 at 2.79 and 1 at 3.43 Å) and 10 Hf (4 at 3.18, 4 at 3.26 and 2 at 3.29 Å)", "Hf2": "2 O at 2.30 Å (91° apart), 3 Al (2 at 2.80 and 1 at 2.86 Å) and 10 Hf at 3.16 to 3.59 Å", "Al": "9 Hf (8 at 2.79 to 2.86 and 1 at 3.43 Å) and 2 Al at 3.29 Å", "O": "6 Hf (2 at 2.25 and 4 at 2.30 Å) [OHf₆ octahedron]"}, "lowest_mixture_of_other_formulas": [{"formula": "Hf4Al3", "space_group": "P6/mmm", "share_of_atoms": 0.467, "formation_energy_eV_per_atom": -0.446, "structure_is_from": "the Materials Project"}, {"formula": "Hf6O", "space_group": "P-31c", "share_of_atoms": 0.297, "formation_energy_eV_per_atom": -0.865, "structure_is_by_analogy": true}, {"formula": "HfO2", "space_group": "P2_1/c", "share_of_atoms": 0.236, "formation_energy_eV_per_atom": -3.802, "structure_is_from": "the Materials Project"}], "energy_above_that_mixture_meV_per_atom": 54}, "structure": {"cell": {"a": 3.293, "b": 11.377, "c": 8.796}, "sites": [["Hf", "4c", 0, 0.0432, 0.25], ["Hf", "8f", 0, 0.3631, 0.0461], ["Al", "4c", 0, 0.7417, 0.25], ["O", "4a", 0, 0, 0]], "relaxed_in": "r²SCAN", "before_relaxation": {"source": "a calculated one from the Alexandria database", "space_group": "Cmcm", "cell": {"a": 3.296, "b": 11.419, "c": 8.873}, "sites": [["Hf", "4c", 0, 0.0416, 0.25], ["Hf", "8f", 0, 0.3634, 0.0445], ["Al", "4c", 0, 0.7422, 0.25], ["O", "4a", 0, 0, 0]]}}, "notes_on_the_results": {"notes": ["No lower state came from starting with parallel spins."]}, "run_times": {"relaxation_and_ground_state": ["The learned potential PET-MAD, first guess at the structure, which DFT may not use (10 atoms): 12 s on 4 vCPUs (Intel Xeon).", "r²SCAN single point, 5 runs (10 atoms): from 6 s (180 k-points, light settings) to 32 s (600 k-points) on 4 vCPUs, summing to 80 s.", "r²SCAN relaxation, 2 runs (10 atoms): 36 s (288 k-points, 6 steps) and 60 s (600 k-points, 5 steps) on 4 vCPUs (Intel Xeon 6975P-C).", "r²SCAN single point with band energies (10 atoms, 288 k-points, bands at 238 k-points): 71 s on 4 vCPUs (Intel Xeon Platinum 8259CL).", "r²SCAN single point with density of states (10 atoms, 108 k-points, 864-point k-mesh for the density of states): 25 s on 4 vCPUs (Intel Xeon 6975P-C).", "r²SCAN+SOC single point with density of states (10 atoms, 108 k-points, 864-point k-mesh for the density of states): 3 s on one H100 GPU.", "Together these used 19 vCPU-minutes and 3 s of an H100."]}}